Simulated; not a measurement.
{"material": "amorphous Hf₅₀W₂₇La₂₃ oxide", "nominal_atomic_percent": {"Hf": 15.85, "La": 7.29, "O": 68.3, "W": 8.56}, "how_its_cells_were_made": "The learned potential PET-MAD-S 1.6 cooled 6 melts of about 101 atoms (starting temperature 4200 to 4500 K) at 93 to 99 K/ps, with its pressure corrected to DFT's, to 45% of their starting temperature, and then to 300 K in a few ps. VASP, in r²SCAN+rVV10 without spin, then relaxed each glass's atoms and volume at 0 K. Springs kept the hot anions from pairing. So fast a quench leaves more disorder than a real glass has, and the composition may really crystallise or unmix.", "cell": "Number 5 of 6. One cell's values scatter about the glass's.", "atoms_in_the_cell": {"Hf": 16, "La": 6, "O": 68, "W": 9}, "structure": {"method": "A learned potential's quench, last relaxed in r²SCAN+rVV10 by our DFT code.", "cubic_cell_side_angstrom": 11.02, "positions_angstrom": {"Hf": [[5.03, 6.87, 8.27], [9.96, 0.91, 10.04], [7.93, 2.52, 5.18], [4.31, 0.89, 8.87], [0.09, 0.54, 5.47], [1.91, 7.18, 10.52], [2.48, 5.85, 6.98], [2.11, 2.68, 6.69], [4.42, 9.48, 6.86], [0.97, 10.08, 8.09], [8.72, 3.06, 2.15], [7.35, 5.41, 0.02], [10.43, 5.5, 1.26], [4.79, 0.23, 1.46], [6.23, 3.99, 7.53], [7.07, 2.19, 10.1]], "La": [[9.64, 8.21, 10.01], [9.64, 4.77, 8.17], [7.92, 10.49, 7.27], [10.59, 8.14, 4.5], [5.14, 4.76, 4.12], [1.92, 2.61, 2.72]], "O": [[10.7, 3.57, 1.7], [6.88, 5.96, 7.7], [5.73, 0.82, 10.61], [1.16, 4.47, 3.89], [9.24, 1.01, 5.76], [4.84, 8.67, 9.44], [5.65, 5.47, 1.53], [2.72, 2.33, 8.79], [1.53, 4.4, 8.14], [3.86, 1.6, 6.6], [4.1, 6.92, 3.87], [5.97, 9.61, 0.89], [2.89, 4.32, 5.8], [2.75, 0.4, 2.06], [9.01, 7.21, 7.91], [3.25, 7.07, 1.04], [8.65, 0.92, 2.8], [7.67, 7.5, 0.37], [4.53, 5.09, 7.48], [6.76, 6.24, 5.14], [5.89, 3.12, 5.72], [5.5, 0.62, 3.26], [4.12, 9.41, 2.48], [8.48, 4.98, 1.67], [10.96, 2.83, 9.59], [0.92, 0.22, 9.89], [9.25, 5.97, 5.71], [0.8, 6.28, 5.82], [5.6, 2.46, 8.64], [3.02, 10.35, 8.01], [7.46, 9.33, 9.49], [5.88, 6.57, 10.1], [10.95, 10.59, 3.62], [10.99, 3.74, 6.27], [9.37, 5.67, 10.42], [8.41, 8.64, 5.64], [3.01, 6.53, 8.99], [8.14, 3.61, 6.8], [6.7, 0.85, 5.55], [1.8, 9.23, 0.57], [7.49, 4.13, 9.35], [3.62, 7.62, 6.78], [4.22, 10.52, 5.2], [0.18, 7.24, 0.58], [1.45, 1.85, 4.89], [3.39, 4.48, 2.27], [9.41, 10.39, 0.35], [7.14, 3.19, 3.43], [0.42, 9.68, 6.19], [8.4, 1.3, 8.86], [1.23, 5.09, 10.74], [0.22, 0.65, 1.33], [3.43, 0.12, 10.64], [9.57, 3.46, 4.13], [9.98, 10.29, 8.66], [3.7, 4.23, 10.45], [1.65, 8.19, 3.31], [8.74, 2.04, 0.32], [4.41, 2.29, 1.39], [9.12, 9.05, 2.65], [1.91, 2.31, 0.24], [0.92, 8.32, 9.12], [5.6, 10.8, 7.83], [6.21, 8.28, 7.03], [0.83, 1.04, 7.28], [6.47, 3.5, 0.53], [10.35, 6.1, 3.27], [4.03, 2.49, 4.09]], "W": [[4.95, 1.21, 4.98], [10.77, 4.86, 4.83], [3.26, 7.9, 2.67], [6.32, 8.51, 10.56], [7.8, 7.06, 6.36], [1.64, 3.45, 9.91], [4.58, 4.05, 0.96], [9.72, 10.64, 2.21], [1.83, 10.98, 0.52]]}}, "density": {"method": "The volume that VASP's r²SCAN+rVV10 gave after the learned potential's quench.", "known_error": "It was 4% from the measured density (root mean square) in 45 oxide glasses and dense films.", "g_per_cm3": 7.98}, "thermal_conductivity": {"method": "Calculated by the harmonic theory of Allen and Feldman, in r²SCAN+rVV10 without spin, by our plane-wave PAW DFT code. That relaxed the cell's atoms again at its volume, to 0.003 eV/Å, and found its force constants by perturbation theory, at 500 eV and Γ. They were interpolated to 4×4×4 wavevectors, with the long-ranged forces of the Born charges. A mode's diffusivity sums its couplings to the others by the heat flux, and we gave that sum's delta function a Gaussian's standard deviation of 1.1 meV, which is four spacings of the lower half of the modes. The modes have Bose–Einstein statistics, and the structure is frozen at every temperature. Anharmonicity, the long free paths of sound waves, any electrons' heat and a film's interfaces are left out.", "known_error": "It usually reads low, and it failed its check on films. For about 55 bulk oxide glasses at room temperature, it gave a median 0.8 of the measured value, and 0.65 to 1.1 for eight in ten. About a quarter of those were measured as diffusivities, which we multiplied by our own heat capacities. For 19 oxide and nitride films the median was 0.8 too, but that range was 0.5 to 1.6, and it predicted the changes between one laboratory's films no better than assuming none. In–Zn and In–Ga–Zn oxides read 0.45 to 0.75, and no oxide of Hf or Zr could be checked. Other temperatures are nearly unchecked, and the cold values can be much lower still, as Si₃N₄'s was at 100 K.", "at_300_k_w_per_m_k": 0.68, "along_x_y_and_z_at_300_k_w_per_m_k": [0.678, 0.691, 0.67], "by_temperature_w_per_m_k": {"100 K": 0.357, "150 K": 0.477, "200 K": 0.566, "250 K": 0.632, "300 K": 0.68, "400 K": 0.74, "500 K": 0.775, "600 K": 0.796}}, "dielectric_response": {"method": "Perturbation theory in r²SCAN+rVV10 by our DFT code, on a shifted 2×2×2 mesh, with the ions' part from the harmonic modes at Γ. One soft mode can dominate that part in a cell.", "known_error": "These weren't themselves checked against measurements. In 356 oxide cells both constants were a median 2% above those of a method in VASP, whose static constant erred by about 25% against measured oxides. That one was 1.6 to 1.8 times too high for five of nine films with much La or Zr, and only 0.4 to 0.6 of the four highest measured constants, those of Nb₂O₅, SrTa₂O₆, LaLuO₃ and a bismuth borate.", "electronic_dielectric_constant": 4.31, "static_dielectric_constant": 21.9, "mean_born_charges_e": {"Hf": 5.06, "La": 4.5, "O": -2.37, "W": 5.88}}, "run_times": ["r²SCAN+rVV10 relaxation, perturbation theory with a field and Allen–Feldman sums in our DFT code (99 atoms): 747 s on 16 vCPUs (AMD EPYC)."]}